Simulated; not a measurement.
{"formula": "K3LaCe2Se6", "space_group": "C2/m", "property": "magnetic ground state among collinear orders", "method": {"name": "r²SCAN+rVV10", "program": "dft", "known_error": "On compounds of Ce, Yb and the actinides in our tests, it told rightly whether a magnet has a net moment or is an antiferromagnet in 29 of 41, and gave moments to 30 of 43 that have no magnetic order. Its competing phases and elements may have used any of our builds. Put on one zero, their energies agreed within 0.13 meV per atom in nine of ten, but about one magnetic run in fifty ended in another state."}, "notes": ["The moments are spins alone, and a site's is that within a sphere whose radius is about 0.4 of its atom's shortest bond.", "r²SCAN leaves the 4f electron of trivalent Ce at the Fermi level, which can make an insulator a metal. A partly filled 4f shell has several states in r²SCAN, and a calculation can end in one that is up to 0.1 eV per atom above the lowest.", "The moment on Ce is the spin alone, without the orbital moment, which opposes the spin and is usually larger."], "caution": "Some of these results are doubtful; see the notes after them.", "values": {"magnetic_order": "antiferromagnetic", "kind_of_order_is_decided_in_this_method": false, "net_moment_μB_per_formula_unit": 0.0, "site_moments_μB": {"Ce": [1.01, -1.01]}, "list_of_orders": [{"order": "the ground state's order (spins opposed in all of the Ce–Ce pairs at 4.38 Å and none at 7.95 Å)", "energy_meV_per_magnetic_atom": -0.4}, {"order": "spins opposed in all of the Ce–Ce pairs at 4.38 Å and all at 7.95 Å", "energy_meV_per_magnetic_atom": -0.4}, {"order": "spins opposed in 2/3 of the Ce–Ce pairs at 4.38 Å and none at 7.95 Å", "energy_meV_per_magnetic_atom": -0.1}, {"order": "spins opposed in 2/3 of the Ce–Ce pairs at 4.38 Å and all at 7.95 Å", "energy_meV_per_magnetic_atom": -0.1}, {"order": "parallel spins", "energy_meV_per_magnetic_atom": 0}]}, "structure": {"cell": {"a": 7.592, "b": 13.15, "c": 7.953, "beta": 108.56}, "sites": [["K", "2a", 0, 0, 0], ["K", "4g", 0, 0.3335, 0], ["La", "2d", 0, 0.5, 0.5], ["Ce", "4h", 0, 0.1666, 0.5], ["Se", "4i", 0.2357, 0, 0.7145], ["Se", "8j", 0.2394, 0.332, 0.7144]], "relaxed_in": "r²SCAN+rVV10", "starting_structure": "a calculated one from the Alexandria database"}, "ground_state": {"method": "r²SCAN+rVV10", "program": "dft", "energy_above_hull_meV_per_atom": 0}, "notes_on_the_results": {"notes": ["By their coarse meshes of k-points, the list's energies can be several meV off.", "The lowest orders that were compared lie within 1 meV per magnetic atom of each other, so in this method the crystal would order only below about 10 K, if at all, unless other pairs of spins couple more strongly.", "The magnetic order is undecided, since the lowest states are too close to rank with confidence. One of them has a net moment of 2.0 μB per formula unit, and the values are for another. Spins are opposed in all of the Ce–Ce pairs at 4.38 Å. The spins form alternating (010) layers, 2.2 to 4.4 Å apart.", "This is the lowest state found from 13 collinear starts. The list's distances and energies, per Ce, are from rougher runs with fewer k-points, on the structure relaxed from parallel spins. With the full k-points, and relaxed only where that promised a gain, this state lies 0.4 meV per Ce below parallel spins. Relaxing this order promised next to no gain, so its structure is the one to which the parallel start relaxed. The gap depends on the order: in r²SCAN+rVV10 and on the same k-points, another state, with a net moment of 2.0 μB per formula unit, has a gap that is 0.11 eV narrower. The list leaves out further states, from −0.1 up.", "Beside the open 4f shell of trivalent Ce, the gap in r²SCAN+rVV10 usually opens at the 4f levels, and one of this size was typically a third of HSE06's in our tests."]}}